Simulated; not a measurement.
{"formula": "LaY2ScO", "space_group": "P4/mmm", "property": "relaxed structure and formation energy", "method": {"name": "r²SCAN", "program": "dft", "known_error": "On compounds other than oxides and halides in our tests, it missed measured formation enthalpies by 0.06 eV per atom and volumes by 1.6% on average. Its competing phases and elements may have used any of our builds. Put on one zero, their energies agreed within 0.13 meV per atom in nine of ten, but about one magnetic run in fifty ended in another state."}, "notes": ["A learned potential took the relaxation's first steps, and DFT finished it. No distortion of lower symmetry was looked for, except any that an order of spins or orbitals brings, so the crystal may be unstable against one.", "The hull is built from a list of measured and predicted phases of these elements, in the same method. Most of those were relaxed by a learned potential and then loosely by DFT, which in a few left the potential's cell as it was.", "In our tests the cohesive energies of 22 transition metals missed by 0.4 eV per atom on average, and a compound carries its elements' errors in proportion.", "The states at the Fermi level are averaged over about 0.1 eV.", "Our list of phases has no other structure of this formula, so none was compared.", "r²SCAN can give a metal moments that are too large, or that the real one lacks, and can choose the wrong order."], "caution": "Some of these results are doubtful; see the notes after them.", "values": {"formation_energy_eV_per_atom": -1.209, "energy_above_hull_meV_per_atom": 82, "cohesive_energy_eV_per_atom": 5.02, "band_gap_eV": 0.0, "states_at_fermi_level_per_eV_per_atom": 0.87, "unenhanced_sommerfeld_coefficient_mJ_per_K2_per_mol_of_atoms": 2.05, "density_g_per_cm3": 5.11, "volume_Å3_per_atom": 24.54, "magnetic_order": "antiferromagnetic", "kind_of_order_is_decided_in_this_method": true, "net_moment_μB_per_formula_unit": 0.0, "dimensions_of_bonding": 3, "is_polar": false, "nearest_neighbours_Å": {"Y–O": 2.4, "La–O": 2.66, "La–Sc": 3.4}, "neighbours": {"La": "2 O at 2.66 Å (180° apart), 4 Sc at 3.40 Å and 8 Y at 3.58 Å", "Y": "2 O at 2.40 Å (180° apart), 4 Y at 3.40 Å, 4 La at 3.58 Å and 4 Sc at 3.58 Å", "Sc": "4 La at 3.40 Å and 8 Y at 3.58 Å [cuboctahedron]", "O": "4 Y at 2.40 Å and 2 La at 2.66 Å [OY₄La₂ octahedron]"}, "lowest_mixture_of_other_formulas": [{"formula": "Y3ScO6", "space_group": "R-3", "share_of_atoms": 0.333, "formation_energy_eV_per_atom": -3.873, "structure_is_by_analogy": true}, {"formula": "Y", "share_of_atoms": 0.3}, {"formula": "La", "share_of_atoms": 0.2}, {"formula": "Sc", "share_of_atoms": 0.167}], "energy_above_that_mixture_meV_per_atom": 82}, "structure": {"cell": {"a": 4.801, "c": 5.322}, "sites": [["La", "1a", 0, 0, 0], ["Y", "2e", 0, 0.5, 0.5], ["Sc", "1c", 0.5, 0.5, 0], ["O", "1b", 0, 0, 0.5]], "relaxed_in": "r²SCAN", "before_relaxation": {"source": "a calculated one from the Alexandria database", "space_group": "P4/mmm", "cell": {"a": 4.813, "c": 5.286}, "sites": [["La", "1a", 0, 0, 0], ["Y", "2e", 0, 0.5, 0.5], ["Sc", "1c", 0.5, 0.5, 0], ["O", "1b", 0, 0, 0.5]]}}, "notes_on_the_results": {"notes": ["The formation energy is relative to double hcp La, hcp Y (ferromagnetic in r²SCAN, unlike the real metal; the moments lower that metal by about 40 meV per Y atom), hcp Sc (ferromagnetic in r²SCAN, unlike the real metal; the moments lower that metal by about 40 meV per Sc atom) and O₂ molecules.", "In its magnetic order, a distortion strains the crystal by up to 1.1%, which is averaged out in the structure that is given."]}, "run_times": {"relaxation_and_ground_state": ["The learned potential PET-MAD, first guess at the structure, which DFT may not use (5 atoms): 10 s on 4 vCPUs (AMD EPYC).", "r²SCAN single point, 11 runs: from 3 s (5 atoms, 256 k-points, light settings) to 39 s (10 atoms, 128 k-points, spin-polarised, light settings) on 4 vCPUs (AMD EPYC), summing to 2.8 min.", "r²SCAN single point, 3 runs (spin-polarised): from 26 s (10 atoms, 384 k-points) to 75 s (20 atoms, 64 k-points, light settings) on 16 vCPUs (Intel Xeon), summing to 2.3 min.", "r²SCAN relaxation (5 atoms, 320 k-points, spin-polarised, 5 steps): 12 s on 4 vCPUs (AMD EPYC).", "r²SCAN relaxation, 2 runs (10 atoms, spin-polarised): 29 s (180 k-points, 5 steps) and 31 s (168 k-points, 4 steps) on 16 vCPUs (Intel Xeon).", "r²SCAN single point with band energies (10 atoms, 384 k-points, bands at 171 k-points, spin-polarised): 41 s on 16 vCPUs (AMD EPYC).", "Together these used 77 vCPU-minutes."]}}